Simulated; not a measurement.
{"formula": "Sr3Bi2Se6", "space_group": "R-3m", "property": "electronic permittivity and Born charges", "method": {"name": "HSE06 perturbation theory, with the ions held, on the structure from r²SCAN+rVV10", "program": "dft", "known_error": "In our tests of HSE06 on 19 crystals without moments, the electronic permittivity was typically 2% from the measured one, and at worst 35% too low."}, "notes": ["The structure's stability wasn't tested in HSE06.", "The remaining notes are on the crystal's structure and ground state.", "The ground state's two gaps alone don't show whether spin–orbit coupling has inverted the bands.", "Without spin–orbit coupling, the gap in r²SCAN+rVV10 of a compound of Pb, Bi or Po can be far wider than the real one, as it is in PbTe and Bi₂Te₃.", "With spin–orbit coupling a gap in r²SCAN+rVV10 is usually too narrow, unless the bands are inverted, so it needn't be nearer the real one than the gap without."], "caution": "Some of these results are doubtful; see the notes after them.", "values": {"electronic_permittivity": null, "refractive_index": null, "principal_refractive_indices": null, "birefringence": null, "reflectance_below_the_gap": null, "electronic_polarisability_Å3_per_formula_unit": null, "electronic_permittivity_tensor": null, "born_charges_e": null}, "structure": {"cell": {"a": 4.297, "c": 61.436}, "sites": [["Sr", "3a", 0, 0, 0], ["Sr", "6c", 0, 0, 0.2734], ["Bi", "6c", 0, 0, 0.4541], ["Se", "6c", 0, 0, 0.0896], ["Se", "6c", 0, 0, 0.1888], ["Se", "6c", 0, 0, 0.3633]], "relaxed_in": "r²SCAN+rVV10", "starting_structure": "a calculated one, made by putting other elements into a structure from the Materials Project or the Crystallography Open Database and relaxing it with the learned potential PET-OMat"}, "ground_state": {"method": "r²SCAN+rVV10", "program": "dft", "energy_above_hull_meV_per_atom": 32, "magnetic_order": "none"}, "notes_on_the_results": {"notes": ["Those differ slightly, which adds to the error of any difference between the runs, and can by itself fail a check.", "The numbers that follow are only as calculated, and are too unsure to count as results. The response to a field didn't converge with the k-points of our usual mesh, and a run on a finer one gave no result.", "Electronic permittivity ε∞, with the ions held: 8.58 in the plane of a and b and 6.11 along c, with a mean of 7.75. Well below the gap and above the vibrations, the mean gives a refractive index of 2.785, and the birefringence is 0.457, with the lower index for a field along c.", "Born charges in e, as means over directions: Sr1 +2.57 (principal values +2.30, +2.30 and +3.12), Sr2 +2.50 (principal values +2.26, +2.26 and +2.98), Bi +4.69 (principal values +1.72, +6.18 and +6.18), Se1 −3.30 (principal values −3.64, −3.64 and −2.62), Se2 −2.58 (principal values −3.60, −3.60 and −0.54), Se3 −2.60 (principal values −3.10, −2.35 and −2.35).", "Where the gap without exact exchange is narrow or closed, as it is here, HSE06's electronic permittivity can be far off.", "Spin–orbit coupling more than halves the gap in r²SCAN+rVV10, so these values, which leave it out, may be far off."]}, "run_times": {"this_property": ["HSE06 single point (11 atoms, 25 k-points): 26 s on 16 vCPUs (Intel Xeon).", "HSE06 DFPT permittivity and Born charges with their ground state (11 atoms, 25 k-points): 9.3 min on 32 vCPUs (Intel Xeon).", "r²SCAN DFPT permittivity and Born charges with their ground state (11 atoms, 25 k-points): 4.7 min on 4 vCPUs (Intel Xeon).", "r²SCAN DFPT permittivity and Born charges with their ground state (11 atoms, 100 k-points, further k-points of its own for the field's response): 2.0 min on 4 vCPUs (AMD EPYC).", "HSE06 DFPT permittivity and Born charges with their ground state, unfinished (11 atoms, 121 k-points): 10 h on 32 vCPUs (Intel Xeon).", "Together these used 326 vCPU-hours."]}}